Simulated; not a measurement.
{"material": "amorphous C₈₃H₁₇ at 1.867 g/cm³", "family": "covalent amorphous films", "design": {"base": "C", "second": "H", "second_percent": 17, "third": null, "third_percent": 0, "fourth": null, "fourth_percent": 0, "packing": 60}, "nominal_atomic_percent": {"C": 83.0, "H": 17.0}, "method": "One cell of this glass, which learned potentials quenched from the melt and DFT then relaxed. One cell's values scatter about the glass's. Springs hindered gas molecules from forming while it was hot, and where there is Si they also hinder any O from bonding to C or H. The density is an input. So fast a quench leaves far more dangling bonds than a real film has, and the composition may really crystallise or unmix. VASP then calculated the cells in r²SCAN+rVV10 at one k-point, without spin. A cell counts as relaxed if no force is over 0.15 eV/Å. A learned potential proposes how the ions follow a strain or a field, and directions in which it slides are pinned. That can leave one cell's modulus a fifth too high. The moduli are Voigt's averages, an upper bound. Neighbours are counted within 0.4 Å of the sum of their covalent radii but not across four-membered rings, and their means are over the atoms other than hydrogen. The mean bond length averages each kind of bond's median, and leaves out bonds to hydrogen. The formation energy is from the elements' crystals and molecules, whose runs had their own cutoff and k-meshes, with no correction. The electrons' responses are plain r²SCAN's. The spectrum is of independent electrons on a finer mesh, with the empty bands raised by HSE06's shift. The index is at 633 nm, from ε∞ in a finite field, with that spectrum's dispersion. A defect's absorption can pull a cell's index below √ε∞.", "check_against_measurements": {"summary": "Against measurements on deposited films, at their measured densities, this method's mean error, and its root-mean-square error in a change, were: Young's modulus 15% high and 31% (9 cases, and 4 with no value); index 31% high and 76% (10 cases, and 7 with no value); dielectric constant κ 4% low and 23% (13 cases, and 1 with no value). Over amorphous materials of all sorts, they were 1% high and 2% for 50 bond lengths, and 1% high and 13% for 53 coordination numbers. The index did no better than predicting no change. No formation energy or thermal conductivity was compared.", "properties": {"Young's modulus": {"bar": "missed, with an error in a change of 31%, against a bar of 22% and 143% for predicting no change", "least_change_taken_as_resolved": "37%"}, "dielectric constant κ": {"bar": "missed, with an error in a change of 23%, against a bar of 15% and 40% for predicting no change", "least_change_taken_as_resolved": "27%"}, "mean bond length": {"bar": "missed, with an error in a change of 2.7% among films, against a bar of 2% and 22% for predicting no change", "least_change_taken_as_resolved": "4%"}, "mean coordination number": {"bar": "missed, with an error in a change of 13% (15% among films), against a bar of 10% and 69% for predicting no change", "least_change_taken_as_resolved": "17%"}}, "failed": {"refractive index": "an error in a change of 76%, against a bar of 3.5% and 18% for predicting no change"}}, "atoms_in_the_cell": {"C": 96, "H": 20}, "density_g_per_cm3": 1.867, "youngs_modulus_gpa": 142.044, "mean_coordination": 3.0, "mean_bond_length_angstrom": 1.428, "formation_energy_ev_per_atom": 0.362, "pressure_gpa": -1.035, "bulk_modulus_gpa": 98.717, "shear_modulus_gpa": 56.359, "hse06_gap_between_levels_at_gamma_ev": 0.564, "failures": ["It gave no response to a field. Its gap in r²SCAN is under 0.25 eV, which is too narrow for a finite field."], "structure_from_the_learned_potential": {"cubic_cell_side_angstrom": 10.143, "positions_angstrom": {"C": [[5.059, 2.866, 6.787], [8.507, 2.215, 2.943], [10.087, 8.091, 4.092], [8.768, 9.207, 5.751], [7.09, 2.602, 2.952], [6.826, 9.132, 3.176], [3.496, 8.363, 0.358], [9.941, 7.464, 2.809], [8.554, 7.552, 2.475], [5.999, 1.138, 9.565], [7.214, 6.627, 6.636], [6.58, 0.375, 6.48], [3.089, 0.633, 0.039], [2.169, 5.262, 1.083], [6.567, 7.049, 1.022], [7.722, 2.842, 9.618], [3.139, 8.355, 3.403], [1.97, 3.543, 8.942], [6.902, 4.193, 5.965], [6.302, 1.438, 2.822], [2.456, 5.454, 6.93], [1.037, 5.446, 6.851], [8.374, 5.82, 9.323], [8.585, 6.138, 6.8], [4.416, 8.894, 3.562], [6.668, 7.979, 6.634], [8.778, 8.443, 4.58], [3.092, 6.731, 6.908], [1.052, 5.329, 0.209], [9.055, 2.834, 10.088], [5.01, 2.153, 9.739], [0.427, 5.468, 5.616], [5.47, 7.653, 1.765], [2.953, 1.581, 7.218], [2.034, 6.379, 2.048], [3.919, 9.688, 0.394], [5.446, 3.479, 9.54], [1.893, 2.717, 3.744], [1.085, 4.662, 9.118], [3.03, 9.22, 6.921], [2.245, 8.133, 9.887], [7.122, 1.663, 6.207], [6.174, 6.068, 0.118], [5.09, 5.435, 6.795], [8.656, 4.934, 4.513], [8.511, 0.596, 9.644], [5.215, 7.989, 6.789], [0.089, 6.23, 0.758], [1.675, 0.328, 10.08], [2.416, 0.357, 4.087], [2.978, 4.134, 0.949], [9.554, 1.555, 10.142], [9.203, 5.664, 5.623], [7.067, 5.305, 9.521], [2.254, 0.342, 6.99], [6.397, 2.868, 6.341], [7.31, 1.488, 9.521], [4.096, 7.478, 1.378], [7.99, 7.087, 1.28], [8.89, 6.44, 0.354], [0.114, 9.58, 5.894], [9.724, 4.28, 3.812], [2.793, 3.197, 10.029], [0.83, 4.677, 4.473], [6.612, 3.652, 3.685], [2.247, 2.975, 7.483], [9.676, 3.065, 3.097], [0.325, 5.284, 8.029], [4.499, 6.735, 6.866], [0.804, 2.472, 2.812], [2.756, 1.624, 4.125], [7.891, 8.248, 3.522], [5.142, 0.353, 6.773], [0.797, 0.272, 6.781], [9.133, 5.743, 8.063], [1.334, 9.159, 9.747], [1.961, 3.915, 4.399], [0.712, 1.246, 0.517], [7.408, 4.337, 4.648], [7.156, 0.335, 2.983], [3.629, 1.951, 10.005], [5.556, 8.525, 2.859], [2.12, 9.215, 4.137], [3.048, 7.275, 2.414], [4.421, 4.157, 6.877], [0.634, 6.751, 1.97], [1.216, 1.697, 1.736], [6.76, 3.873, 9.447], [3.045, 4.199, 7.013], [7.373, 9.27, 6.389], [0.843, 8.86, 4.774], [8.52, 0.847, 2.993], [4.474, 9.235, 6.849], [4.377, 1.594, 6.95], [6.453, 5.445, 6.56], [2.399, 7.966, 6.96]], "H": [[8.345, 9.913, 0.2], [8.767, 0.132, 8.683], [4.829, 9.915, 0.925], [5.736, 0.1, 9.476], [0.306, 8.903, 9.523], [3.743, 3.921, 1.686], [3.612, 1.896, 4.736], [5.223, 1.422, 2.879], [1.285, 2.951, 6.967], [4.699, 4.245, 9.472], [2.23, 1.366, 1.892], [0.203, 0.971, 7.363], [9.596, 3.694, 0.285], [5.125, 5.804, 0.17], [1.328, 7.922, 7.076], [5.538, 3.717, 3.83], [8.155, 1.724, 5.887], [1.939, 7.129, 9.669], [9.403, 0.23, 3.052], [4.549, 9.654, 4.315]]}}, "structure_relaxed_by_dft": {"cubic_cell_side_angstrom": 10.143, "positions_angstrom": {"C": [[5.046, 2.864, 6.8], [8.504, 2.236, 2.966], [10.098, 8.095, 4.095], [8.761, 9.231, 5.746], [7.086, 2.619, 2.958], [6.803, 9.14, 3.249], [3.557, 8.327, 0.344], [9.945, 7.479, 2.799], [8.557, 7.56, 2.476], [6.005, 1.104, 9.532], [7.204, 6.631, 6.64], [6.571, 0.383, 6.464], [3.111, 0.604, 0.068], [2.179, 5.282, 1.08], [6.561, 7.036, 1.064], [7.728, 2.814, 9.604], [3.105, 8.433, 3.369], [1.974, 3.525, 8.961], [6.896, 4.203, 5.982], [6.285, 1.455, 2.832], [2.451, 5.451, 6.944], [1.034, 5.436, 6.866], [8.362, 5.818, 9.326], [8.582, 6.137, 6.803], [4.378, 9.005, 3.511], [6.656, 7.974, 6.606], [8.783, 8.436, 4.579], [3.079, 6.733, 6.908], [1.055, 5.334, 0.202], [9.069, 2.805, 10.079], [5.02, 2.125, 9.728], [0.435, 5.472, 5.616], [5.477, 7.624, 1.829], [2.947, 1.581, 7.221], [2.03, 6.428, 2.025], [3.962, 9.657, 0.406], [5.453, 3.447, 9.501], [1.904, 2.78, 3.678], [1.074, 4.629, 9.134], [3.022, 9.221, 6.917], [2.317, 8.101, 9.834], [7.104, 1.672, 6.162], [6.192, 5.986, 0.234], [5.074, 5.436, 6.799], [8.658, 4.933, 4.519], [8.519, 0.562, 9.625], [5.206, 7.988, 6.772], [0.09, 6.267, 0.73], [1.698, 0.282, 10.096], [2.408, 0.418, 4.114], [2.995, 4.141, 0.962], [9.571, 1.529, 10.117], [9.211, 5.676, 5.63], [7.081, 5.273, 9.565], [2.245, 0.35, 6.987], [6.38, 2.88, 6.318], [7.317, 1.458, 9.502], [4.118, 7.444, 1.408], [7.99, 7.11, 1.278], [8.885, 6.472, 0.343], [0.087, 9.604, 5.903], [9.723, 4.321, 3.785], [2.807, 3.192, 10.056], [0.835, 4.708, 4.442], [6.607, 3.678, 3.687], [2.237, 2.972, 7.495], [9.673, 3.096, 3.079], [0.309, 5.235, 8.03], [4.485, 6.737, 6.865], [0.794, 2.497, 2.793], [2.752, 1.695, 4.122], [7.898, 8.263, 3.528], [5.131, 0.356, 6.762], [0.784, 0.29, 6.792], [9.119, 5.707, 8.063], [1.388, 9.115, 9.71], [2.012, 3.994, 4.345], [0.723, 1.203, 0.519], [7.41, 4.348, 4.656], [7.139, 0.357, 3.06], [3.639, 1.927, 10.028], [5.552, 8.543, 2.901], [2.102, 9.272, 4.137], [3.031, 7.33, 2.425], [4.41, 4.15, 6.885], [0.632, 6.796, 1.931], [1.192, 1.654, 1.748], [6.773, 3.845, 9.408], [3.036, 4.198, 7.024], [7.363, 9.284, 6.375], [0.835, 8.882, 4.774], [8.51, 0.861, 3.063], [4.465, 9.238, 6.833], [4.374, 1.593, 6.963], [6.434, 5.444, 6.561], [2.386, 7.967, 6.964]], "H": [[8.363, 9.886, 0.197], [8.764, 0.09, 8.663], [4.879, 9.893, 0.927], [5.741, 0.063, 9.428], [0.368, 8.856, 9.436], [3.772, 3.948, 1.698], [3.577, 2.01, 4.761], [5.203, 1.448, 2.871], [1.271, 2.958, 6.979], [4.696, 4.208, 9.432], [2.188, 1.281, 1.938], [0.194, 0.992, 7.382], [9.594, 3.674, 0.292], [5.187, 5.609, 0.361], [1.31, 7.928, 7.073], [5.531, 3.736, 3.855], [8.136, 1.735, 5.819], [2.038, 7.098, 9.565], [9.398, 0.248, 3.139], [4.515, 9.763, 4.268]]}}, "run_times": ["melt and quenches on learned NEPs in LAMMPS, and an anneal on PET-MAD-S 1.6, 6 runs (110 to 117 atoms): 5,943 to 7,850 s each on 4 vCPUs (AMD EPYC).", "r²SCAN+rVV10 relaxation in VASP, 5 runs (110 to 117 atoms): 297 to 909 s each on 16 vCPUs (AMD EPYC, Intel Xeon).", "a step, with no result, 3 runs: 48 to 79 s each on 16 vCPUs (AMD EPYC, Intel Xeon).", "r²SCAN+rVV10 elastic constants in VASP, 5 runs (110 to 117 atoms): 565 to 932 s each on 16 vCPUs (AMD EPYC, Intel Xeon).", "HSE06 levels in VASP, 3 runs (116 to 117 atoms): 67 to 111 s each on 16 vCPUs (AMD EPYC, Intel Xeon).", "r²SCAN optical spectrum in VASP, 3 runs (116 to 117 atoms): 314 to 498 s each on 16 vCPUs (AMD EPYC, Intel Xeon)."]}